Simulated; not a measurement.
{"title": "NH₃(g) + Cl* → NH₂* + HCl(g), at a surface Al atom on otherwise H-covered AlN(0001)", "sort": "exchange with a surface group", "process": "epitaxy on AlN from the vapour, or its doping, pretreatment or contamination", "equation": "NH₃(g) + Cl* → NH₂* + HCl(g)", "surface": "H-covered AlN(0001): the face that ends in Al. Three top atoms in four bear H, except at the reacting site. The site is two neighbouring top atoms (Al and Al), of which the first bears Cl and the second H. The step takes place at the first of those two atoms. In the equation, * marks a group on the surface.", "molecules": ["ammonia"], "series": [{"series": "exchange with a surface group, as the reaction changes (crystal: AlN; face: (0001); cover of the other sites: H; other atom's group: H; at a surface Al atom, with one top atom in four uncovered)", "what_changes": "the reaction", "here": "NH₃(g) + Cl* → NH₂* + HCl(g)"}, {"series": "exchange with a surface group, as the crystal changes (reaction: NH₃(g) + Cl* → NH₂* + HCl(g); face: (0001); cover of the other sites: H; other atom's group: H)", "what_changes": "the crystal", "here": "AlN, at a surface Al atom, with one top atom in four uncovered"}], "method": {"slab": "The slab has 8 atomic layers, and was built at the bulk's r²SCAN+rVV10 lattice constants. Its lowest two layers are held, as is the underside's ending of H on three dangling bonds in four and BF₃ on the fourth. The top's reconstruction and cover were chosen, and weren't tested against others. For this record DFT relaxed all but the 45 held atoms of the slab's 126 (Al₄₈B₃N₄₈H₁₇ClF₉), in a periodic cell of 10.75 by 10.75 Å at 120° (1.00 nm²) that is 25 Å high.", "dft": "Plane-wave PAW DFT in our DFT code, with a cutoff of 570 eV (around which the plane waves fade out), a 2×2 mesh of k-points shifted from Γ by 0.5 and 0.5 of a step, Gaussian smearing of 0.02 eV and a dipole correction. Each gas is one molecule in a box, at the same cutoff. Structures were converged on r²SCAN+rVV10's own forces, to 0.03 eV/Å unless a doubt says otherwise, by our optimiser, in which a learned potential only chooses the next point. Each energy is then a single point with a search for lower electronic states, magnetic ones included. The values in HSE06-D3(BJ), rev-vdW-DF2, RPBE and ωB97M-V are such single points on r²SCAN+rVV10's structures, and not those methods' own minima or saddles. RPBE has no dispersion term, so can put a state that dispersion binds, as it does a large adsorbed molecule, far too high.", "search": "Paths were searched with the potential PET-MAD (PET-MAD-S 1.6, learned from r²SCAN without spin), with D3(BJ) added. From 1 choice of reacting atoms it relaxed 240 poses with the bonds half made, tried to climb from 3 of them to saddles, and drove the bonds from 30 other starts, and found 3 paths, repeats included. One of the lowest paths was then tried in DFT. A path, or another reaction altogether, may exist.", "zero_point_terms": "They are harmonic, from the vibrations of 9 atoms at and around the reacting bonds, with all the others held. Each is for r²SCAN+rVV10's own states, and needn't suit a method whose value is between others.", "warnings": "The optimiser's points go through the program's interface for dynamics, which can warn of a trajectory's energy whenever the search jumps to an unrelated structure. A real change of electronic state at a given structure shows against its single point, and is then listed as a doubt."}, "known_errors": ["This sort of step hasn't been checked against measurements. Where 17 of our saddles' energies from the gas were set against experiments, mostly for small molecules on silicon and metals, r²SCAN+rVV10 was off by 0.38 eV on average (70% of their mean size), and too low in 16. On the same structures the error was 0.30 eV (55%) in rev-vdW-DF2, 0.28 eV (51%) in RPBE.", "In 94 random steps of this kind, a second search with two to four times the tries found a path more than 0.1 eV lower, or one with no barrier, in 6, where barriers averaged 1.0 eV. Six slower ones hadn't ended, and neither search can find a mechanism that wasn't among its routes.", "On our structures, mostly of non-metals, VASP's single points repeated 133 of r²SCAN+rVV10's barriers to 0.008 eV on average (1% of their mean size), and 159 reaction energies to 0.012 eV (1%). A finer k-mesh moved such values by under 0.01 eV on average (under 1%), and by 0.17 eV at most.", "Energies are electronic ones, extrapolated to no smearing, with no zero-point, thermal or entropy terms and no spin–orbit coupling. They hold for this slab and coverage, and the slab's size wasn't varied for this case."], "reacting_bonds": {"where_the_product's_search_began": "the molecule's H atom bonds to the surface group's Cl atom, and the rest of the molecule stays on the surface", "bonds_to_form": ["H128–Cl126"], "bonds_to_break": ["N127–H128"], "pairs_that_the_search_drew_together": ["N127–Al6"], "bonds_free_to_break_or_stay": ["Al6–Cl126"]}, "outcome": "No path for this step was found, so the barrier is unknown. One search ended thus: “It reacted in another way first.” The product is the lowest that a separate search with the potential found, relaxed by DFT.", "values": [{"quantity": "barrier", "definition": "No path was found.", "eV": null}, {"quantity": "adsorption energy", "definition": "The energy of the adsorbed complex less that of the reactants apart. It's negative where the gas binds, before it reacts. Only places near the reacting sites were searched.", "eV": {"r²SCAN+rVV10": -2.8, "HSE06-D3(BJ)": -2.8, "rev-vdW-DF2": -2.58, "RPBE": -2.0, "ωB97M-V": -2.78}, "agreement": "The slab's 4 methods with dispersion agree on the sign, and span 0.22 eV, or 8% of r²SCAN+rVV10's value. RPBE, without dispersion, has the same sign as r²SCAN+rVV10.", "zero_point_term_to_add_eV": {"r²SCAN+rVV10": 0.14}}, {"quantity": "reaction energy", "definition": "The energy of the products apart less that of the reactants apart. It's negative where the step releases energy.", "eV": {"r²SCAN+rVV10": 0.08, "HSE06-D3(BJ)": 0.13, "rev-vdW-DF2": 0.07, "RPBE": 0.17, "ωB97M-V": 0.1}, "agreement": "The slab's 4 methods with dispersion agree on the sign, and span 0.06 eV. RPBE, without dispersion, has the same sign as r²SCAN+rVV10.", "zero_point_term_to_add_eV": {"r²SCAN+rVV10": -0.04}}], "states": {"about": "All of these are r²SCAN+rVV10's, unless a key names another method. An atom's number is its place in the cell, and a bonded neighbour is any atom within about 1.3 times the sum of the covalent radii, which at a saddle can be a mere contact. Energies count from the surface before the step, with any arriving gas far away. Stiff vibrations are the harmonic ones above 1300 cm⁻¹, of the atoms around the reacting bonds alone. A slab's gap and edges are those of the whole thin slab at its k-points, surface states and underside included, so they aren't the material's own. Those points omit Γ, so they can overstate even the slab's gap, and serve only to compare states. Where a molecule has no bound empty level, its LUMO is a state of its box. The dipole is the whole cell's, and is positive where its positive end is on top.", "in_order": [{"state": "the surface before the step", "is": "a minimum", "lengths_Å": {"Al6–Cl126": 2.11}, "bonded_neighbours_Å": {"Al6": "N17 1.89, N16 1.91, N20 1.91, Cl126 2.11", "Cl126": "Al6 2.11"}, "bader_charges_e": {"Al6": 2.49, "Cl126": -0.83}, "gap_eV": {"r²SCAN+rVV10": 3.92, "HSE06-D3(BJ)": 4.7}, "band_edges_from_the_vacuum_eV": {"r²SCAN+rVV10": {"highest_filled": -8.13, "lowest_empty": -4.21}, "HSE06-D3(BJ)": {"highest_filled": -8.64, "lowest_empty": -3.94}}, "dipole_e_Å": -0.41}, {"state": "the arriving gas", "is": "a molecule of NH₃", "lengths_Å": {"N127–H128": 1.01}, "stiff_vibrations_per_cm": [1670, 1670, 3475, 3593, 3595], "bonded_neighbours_Å": {"N127": "H130 1.01, H128 1.01, H129 1.01", "H128": "N127 1.01"}, "bader_charges_e": {"N127": -1.05, "H128": 0.35}, "homo_lumo_gap_eV": {"r²SCAN+rVV10": 6.24, "HSE06-D3(BJ)": 6.76}}, {"state": "the adsorbed complex", "is": "a minimum off the path, the lowest that was found with the gas whole, which may lie at another site", "energy_eV": -2.8, "lengths_Å": {"N127–H128": 1.02, "N127–Al10": 1.96, "H129–Al10": 2.51}, "stiff_vibrations_per_cm": [1347, 1615, 1620, 3330, 3411, 3442], "bonded_neighbours_Å": {"Al10": "N22 1.88, N24 1.88, N20 1.88, N127 1.96", "N127": "H130 1.02, H129 1.02, H128 1.02, Al10 1.96", "H128": "N127 1.02", "H129": "N127 1.02"}, "bader_charges_e": {"Al10": 2.5, "N127": -1.35, "H128": 0.45, "H129": 0.45, "sum over the atoms from the gas": -0.01}, "gap_eV": {"r²SCAN+rVV10": 4.23, "HSE06-D3(BJ)": 5.03}, "dipole_e_Å": 0.09, "other_bonds_since_the_reactants": "Al10–N127 formed"}, {"state": "the surface after the step", "is": "a minimum", "lengths_Å": {"N127–Al6": 2.0}, "stiff_vibrations_per_cm": [1551, 3384, 3485], "bonded_neighbours_Å": {"Al6": "N16 1.87, N17 1.88, N20 1.95, N127 2.00", "N127": "H130 1.02, H129 1.02, Al6 2.00, Al1 2.02"}, "bader_charges_e": {"Al6": 2.49, "N127": -1.65}, "gap_eV": {"r²SCAN+rVV10": 4.25, "HSE06-D3(BJ)": 5.03}, "band_edges_from_the_vacuum_eV": {"r²SCAN+rVV10": {"highest_filled": -7.56, "lowest_empty": -3.31}, "HSE06-D3(BJ)": {"highest_filled": -8.07, "lowest_empty": -3.04}}, "dipole_e_Å": 0.08, "other_bonds_since_the_reactants": "Al1–N127 formed"}, {"state": "the leaving gas", "is": "a molecule of HCl", "lengths_Å": {"H128–Cl126": 1.28}, "stiff_vibrations_per_cm": [2970], "bonded_neighbours_Å": {"Cl126": "H128 1.28", "H128": "Cl126 1.28"}, "bader_charges_e": {"Cl126": -0.29, "H128": 0.29}, "homo_lumo_gap_eV": {"r²SCAN+rVV10": 7.77, "HSE06-D3(BJ)": 8.29}}]}, "structures": {"about": "Positions in Å of the reacting groups and the atoms that hold them, with the vacuum along +z. The slab is periodic in its plane, so two bonded atoms may be printed a cell apart. The minima and saddles are r²SCAN+rVV10's.", "the surface before the step": "Al1 3.58 0.00 15.77; Al6 3.57 3.10 16.12; N16 4.49 1.56 15.47; N17 1.79 3.10 15.48; N20 4.49 4.64 15.47; Cl126 3.59 3.11 18.23", "the surface after the step": "Al1 3.56 0.17 16.07; Al6 3.55 2.91 16.08; N16 4.58 1.56 15.30; N17 1.79 3.08 15.46; N20 4.43 4.58 15.56; N127 3.40 1.55 17.54; H129 4.27 1.55 18.08; H130 2.62 1.55 18.20"}, "run_times": ["relaxations with the learned potential PET-MAD and D3(BJ) (126 atoms): 39 s on 8 vCPUs (AMD EPYC).", "search for the step's paths with the learned potential PET-MAD and D3(BJ), 2 runs (130 atoms): 3,293 to 3,710 s each on 16 vCPUs (AMD EPYC).", "r²SCAN+rVV10 relaxation in our DFT code, with the learned potential PET-MAD choosing the steps, 4 runs (126 to 130 atoms): 39 to 218 s each on 16 vCPUs (AMD EPYC, AMD EPYC 9755, Intel Xeon).", "r²SCAN+rVV10 single point in our DFT code, with a search for lower electronic states, 4 runs (126 to 130 atoms): 73 to 158 s each on 16 vCPUs (AMD EPYC).", "r²SCAN+rVV10 relaxation of a molecule in our DFT code, with the learned potential PET-MAD choosing the steps, 2 runs (2 to 4 atoms): 15 to 22 s each on 8 vCPUs (AMD EPYC).", "r²SCAN+rVV10 single point of a molecule in our DFT code, with a search for lower electronic states, 2 runs (2 to 4 atoms): 16 to 19 s each on 8 vCPUs (AMD EPYC).", "r²SCAN+rVV10 search for saddles and their ends in our DFT code, with the learned potential PET-MAD choosing the steps, 2 runs (130 atoms): 1,191 to 1,888 s each on 16 vCPUs (AMD EPYC, Intel Xeon).", "search for the lowest product with the learned potential PET-MAD and D3(BJ) (130 atoms): 138 s on 16 vCPUs (Intel Xeon).", "rev-vdW-DF2 single point of a molecule in our DFT code, with a search for lower electronic states, 2 runs (2 to 4 atoms): 11 to 20 s each on 8 vCPUs (AMD EPYC).", "RPBE single point of a molecule in our DFT code, with a search for lower electronic states, 2 runs (2 to 4 atoms): 7 to 11 s each on 8 vCPUs (AMD EPYC).", "HSE06-D3(BJ) single point of a molecule in our DFT code, with a search for lower electronic states, 2 runs (2 to 4 atoms): 12 s each on 8 vCPUs (AMD EPYC).", "ωB97M-V single point of a molecule in our DFT code, with a search for lower electronic states, 2 runs (2 to 4 atoms): 30 to 73 s each on 8 vCPUs (AMD EPYC).", "rev-vdW-DF2 single point in our DFT code, with a search for lower electronic states, 4 runs (126 to 130 atoms): 53 to 175 s each on 16 vCPUs (AMD EPYC, Intel Xeon).", "RPBE single point in our DFT code, with a search for lower electronic states, 4 runs (126 to 130 atoms): 38 to 112 s each on 16 vCPUs (AMD EPYC, AMD EPYC 9R45, Intel Xeon).", "HSE06-D3(BJ) single point in our DFT code, with a search for lower electronic states, 2 runs (126 to 128 atoms): 397 to 574 s each on 16 vCPUs (AMD EPYC, Intel Xeon).", "ωB97M-V single point in our DFT code, with a search for lower electronic states, 2 runs (126 to 128 atoms): 1,614 to 2,021 s each on 16 vCPUs (AMD EPYC, Intel Xeon).", "r²SCAN+rVV10 force constants by finite differences in our DFT code, 4 runs (126 to 130 atoms): 397 to 1,234 s each on 16 vCPUs (AMD EPYC, Intel Xeon).", "r²SCAN+rVV10 force constants by finite differences in our DFT code, 2 runs (2 to 4 atoms): 33 to 49 s each on 8 vCPUs (AMD EPYC).", "HSE06-D3(BJ) single point in our DFT code, with a search for lower electronic states, 2 runs (130 atoms): 21 to 22 s each on one H100.", "ωB97M-V single point in our DFT code, with a search for lower electronic states, 2 runs (130 atoms): 43 to 44 s each on one H100."]}